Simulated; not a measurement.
{"material": "amorphous Al₀.₅Sn₀.₅O₁.₅N₀.₁₇ on 4H-SiC", "family": "amorphous insulators on GaN and silicon carbide", "design": {"channel": "4H-SiC", "host": "Sn", "guest": "Al", "share": 0.5, "nitrogen": 0.1}, "what": "one cell of amorphous Al₀.₅Sn₀.₅O₁.₅N₀.₁₇", "formula": "Al22Sn22N8O65", "method": "Quenched from the melt with the learned potential PET-MAD, which also gave the vibrations, and relaxed with its cell in r²SCAN (our DFT code). The gap with vibrations is from one snapshot, so its difference from the gap at rest is noisy. A gap is at Γ. It passes over one filled level for every 20 anions, and up to as many empty ones that are spread over fewer than ten atoms. The optical permittivity is from r²SCAN in VASP.", "check_against_measurements": {"summary": "Barriers for holes were compared with 18 photoemission values from three groups, mostly of simple oxides on GaN. A change of insulator within one group's values was 0.63 eV off, against 1.03 eV for predicting no change, but among the metal oxides alone it was hardly better than predicting no change. Barriers for electrons failed the same check (1.6 eV off, no better than no change), and oxynitrides, the interface's own dipole and the other properties are unchecked.", "properties": {"barrier for holes": {"bar": "missed, with an error in a change of 0.63 eV, where 0.5 was allowed and predicting no change gives 1.03", "least_change_taken_as_resolved": "0.65 eV"}}, "failed": {"barrier for electrons": "an error in a change of 1.63 eV, against a bar of 0.50 and 1.60 for predicting no change"}}, "caveats": ["By our own rule, a cell is partly crystallised if its cations' strongest Bragg peak is over half a perfect crystal's. Glassy ones have 0.15 to 0.4 of it, and some lie between.", "The hybrid's gaps of these glasses can miss those of real films by about 2 eV either way. Silica's is 9.9 eV against a measured 8.9 (Afanas'ev and Stesmans, 2000), and MgO's barriers on GaN are 2.3 eV for holes and 0.1 for electrons, against a measured 1.2 and 2.8 (Supardan and colleagues, 2019)."], "caution": "Some of these results are doubtful; see the notes after them.", "quench_ps": 14.7, "partly_crystallised": false, "density_g_cm3": 4.678, "optical_permittivity_zz": 3.919, "gap_ev": {"r2scan": 2.698, "hse06": 3.561, "dielectric_dependent_pbe0": 4.325, "dielectric_dependent_pbe0_with_vibrations": 4.093}, "cations": {"Al": {"anions_around": 4.364, "median_bond_angstrom": 1.797}, "Sn": {"anions_around": 5.227, "median_bond_angstrom": 2.083}}, "largest_force_left_ev_angstrom": 0.122, "structure_from_learned_potential": {"lattice_angstrom": [[11.538, 0.0, 0.0], [0.0, 11.538, 0.0], [0.0, 0.0, 11.538]], "sites_fractional": [["O", 0.9854, 0.0512, 0.9485], ["O", 0.3211, 0.9874, 0.5367], ["O", 0.3427, 0.3024, 0.895], ["O", 0.2587, 0.7196, 0.5249], ["Al", 0.1255, 0.183, 0.7142], ["O", 0.6911, 0.6852, 0.4134], ["O", 0.1162, 0.8575, 0.9688], ["Al", 0.4633, 0.4334, 0.3561], ["Sn", 0.6806, 0.2528, 0.4955], ["Al", 0.5524, 0.6925, 0.4613], ["O", 0.0415, 0.347, 0.4561], ["Al", 0.8273, 0.642, 0.3777], ["Sn", 0.274, 0.5517, 0.1175], ["O", 0.7972, 0.0103, 0.7481], ["Al", 0.5892, 0.6905, 0.7329], ["O", 0.8852, 0.5516, 0.4895], ["Al", 0.8541, 0.5884, 0.6398], ["Sn", 0.9981, 0.4545, 0.0811], ["Al", 0.8581, 0.4474, 0.8672], ["Al", 0.0292, 0.4973, 0.4772], ["O", 0.928, 0.7233, 0.6491], ["O", 0.9598, 0.3503, 0.9377], ["O", 0.8084, 0.1774, 0.9219], ["O", 0.5006, 0.8399, 0.446], ["Sn", 0.152, 0.9793, 0.4872], ["Sn", 0.7965, 0.8357, 0.6994], ["O", 0.7231, 0.9492, 0.2868], ["N", 0.1738, 0.4034, 0.0724], ["O", 0.1057, 0.5781, 0.3733], ["O", 0.1407, 0.1064, 0.1068], ["O", 0.0892, 0.6923, 0.827], ["Al", 0.1889, 0.4687, 0.6947], ["O", 0.34, 0.4898, 0.6686], ["Sn", 0.283, 0.6, 0.4001], ["Sn", 0.4616, 0.3388, 0.11], ["N", 0.4633, 0.8148, 0.9839], ["Sn", 0.5173, 0.6412, 0.0118], ["Sn", 0.8667, 0.8746, 0.2228], ["N", 0.4204, 0.4878, 0.0179], ["O", 0.3264, 0.4223, 0.4606], ["O", 0.5476, 0.3753, 0.485], ["O", 0.5901, 0.1093, 0.4742], ["O", 0.4566, 0.9521, 0.6993], ["O", 0.2652, 0.1103, 0.7421], ["O", 0.3516, 0.209, 0.126], ["Al", 0.2114, 0.7773, 0.8786], ["Sn", 0.3779, 0.8294, 0.5989], ["O", 0.2644, 0.7892, 0.7341], ["O", 0.1291, 0.2215, 0.874], ["O", 0.4997, 0.6969, 0.6107], ["N", 0.3118, 0.6893, 0.9767], ["O", 0.4648, 0.5851, 0.3961], ["Sn", 0.3966, 0.4738, 0.8362], ["Sn", 0.8202, 0.9953, 0.9261], ["O", 0.16, 0.8762, 0.3578], ["O", 0.9529, 0.1252, 0.3359], ["Sn", 0.1846, 0.2513, 0.1811], ["N", 0.8865, 0.5627, 0.9816], ["O", 0.3892, 0.0371, 0.9525], ["O", 0.8666, 0.831, 0.8699], ["O", 0.632, 0.8273, 0.7895], ["Al", 0.3859, 0.0889, 0.6445], ["Al", 0.1959, 0.3467, 0.9227], ["O", 0.967, 0.1824, 0.7416], ["Al", 0.7919, 0.6132, 0.1039], ["O", 0.4889, 0.1459, 0.7801], ["O", 0.6474, 0.5809, 0.0989], ["O", 0.7523, 0.8927, 0.544], ["N", 0.2752, 0.6794, 0.2404], ["O", 0.5314, 0.0305, 0.194], ["O", 0.0056, 0.317, 0.195], ["O", 0.7041, 0.2346, 0.6776], ["O", 0.0297, 0.8881, 0.1672], ["O", 0.5749, 0.2599, 0.9938], ["Al", 0.9813, 0.2012, 0.4659], ["Sn", 0.3661, 0.0117, 0.1464], ["Al", 0.7179, 0.4291, 0.2437], ["Sn", 0.106, 0.7452, 0.2581], ["N", 0.1062, 0.1383, 0.5465], ["O", 0.1003, 0.5553, 0.6069], ["Al", 0.9732, 0.1994, 0.8968], ["Sn", 0.6061, 0.2734, 0.8143], ["O", 0.7963, 0.3724, 0.1232], ["Al", 0.8331, 0.1447, 0.6823], ["O", 0.2283, 0.2038, 0.3368], ["Al", 0.4297, 0.3788, 0.5931], ["O", 0.0688, 0.6364, 0.1089], ["O", 0.6487, 0.9996, 0.9743], ["O", 0.7225, 0.3812, 0.8944], ["Al", 0.0784, 0.9833, 0.0517], ["Sn", 0.5207, 0.9503, 0.8672], ["O", 0.2068, 0.4779, 0.8452], ["Al", 0.7306, 0.2741, 0.0196], ["O", 0.8107, 0.5539, 0.2506], ["N", 0.355, 0.7948, 0.9611], ["Sn", 0.8627, 0.2264, 0.2367], ["O", 0.0751, 0.8962, 0.6134], ["O", 0.5131, 0.388, 0.7293], ["O", 0.7682, 0.3266, 0.3548], ["O", 0.3765, 0.2317, 0.5751], ["Sn", 0.9778, 0.7245, 0.9651], ["O", 0.7246, 0.6574, 0.6787], ["O", 0.9284, 0.7509, 0.3312], ["O", 0.5706, 0.3915, 0.2463], ["Al", 0.3513, 0.1532, 0.8633], ["O", 0.8203, 0.989, 0.1026], ["Sn", 0.2185, 0.2733, 0.4908], ["Al", 0.6684, 0.0294, 0.1394], ["O", 0.845, 0.1812, 0.5326], ["O", 0.3573, 0.4312, 0.2373], ["O", 0.7222, 0.1767, 0.1494], ["Sn", 0.1072, 0.7338, 0.6509], ["O", 0.8405, 0.7551, 0.0983], ["O", 0.8883, 0.4746, 0.726], ["O", 0.1668, 0.3251, 0.6581], ["O", 0.5203, 0.6071, 0.8382], ["Sn", 0.6356, 0.9492, 0.4361]]}, "structure_after_r2scan": {"lattice_angstrom": [[11.724, -0.046, -0.013], [-0.046, 11.455, -0.06], [-0.013, -0.06, 11.518]], "sites_fractional": [["O", 0.9951, 0.036, 0.9607], ["O", 0.3128, 0.9907, 0.5395], ["O", 0.3378, 0.308, 0.8924], ["O", 0.2578, 0.722, 0.5229], ["Al", 0.1215, 0.1775, 0.6941], ["O", 0.6852, 0.6838, 0.4233], ["O", 0.1157, 0.8436, 0.9754], ["Al", 0.4883, 0.4526, 0.3463], ["Sn", 0.7058, 0.2671, 0.5107], ["Al", 0.5473, 0.7005, 0.4625], ["O", 0.0386, 0.3501, 0.4504], ["Al", 0.8169, 0.641, 0.3793], ["Sn", 0.2813, 0.5309, 0.1325], ["O", 0.8154, 0.007, 0.7569], ["Al", 0.5835, 0.6959, 0.7324], ["O", 0.8813, 0.5545, 0.4903], ["Al", 0.8461, 0.5898, 0.6413], ["Sn", 0.993, 0.4689, 0.1302], ["Al", 0.8749, 0.4444, 0.8706], ["Al", 0.0236, 0.5016, 0.4758], ["O", 0.9208, 0.7268, 0.6523], ["O", 0.9978, 0.3584, 0.9148], ["O", 0.8322, 0.1771, 0.9432], ["O", 0.5031, 0.8503, 0.4536], ["Sn", 0.152, 0.9798, 0.4755], ["Sn", 0.7912, 0.8369, 0.7047], ["O", 0.7134, 0.9424, 0.2862], ["N", 0.1714, 0.4021, 0.0852], ["O", 0.0982, 0.5931, 0.3781], ["O", 0.1857, 0.0633, 0.1116], ["O", 0.0799, 0.6902, 0.8246], ["Al", 0.1859, 0.4694, 0.6936], ["O", 0.3363, 0.4872, 0.6734], ["Sn", 0.2785, 0.6003, 0.4018], ["Sn", 0.4714, 0.3358, 0.1096], ["N", 0.4655, 0.8295, 0.9605], ["Sn", 0.5063, 0.6518, 0.005], ["Sn", 0.8615, 0.8739, 0.2297], ["N", 0.4212, 0.4903, 0.0211], ["O", 0.2881, 0.4372, 0.4685], ["O", 0.5201, 0.3972, 0.4798], ["O", 0.6103, 0.1189, 0.4772], ["O", 0.4369, 0.9529, 0.7047], ["O", 0.2532, 0.1156, 0.7456], ["O", 0.3579, 0.2081, 0.1244], ["Al", 0.2026, 0.7705, 0.8757], ["Sn", 0.3711, 0.832, 0.5987], ["O", 0.2494, 0.7905, 0.7306], ["O", 0.1529, 0.2091, 0.9284], ["O", 0.4926, 0.7005, 0.6111], ["N", 0.3205, 0.7044, 0.9678], ["O", 0.4572, 0.6015, 0.3863], ["Sn", 0.3911, 0.4644, 0.8389], ["Sn", 0.8288, 0.9955, 0.934], ["O", 0.1717, 0.8708, 0.35], ["O", 0.9532, 0.1064, 0.3321], ["Sn", 0.1836, 0.2316, 0.1557], ["N", 0.8856, 0.5603, 0.987], ["O", 0.3835, 0.0498, 0.9479], ["O", 0.8607, 0.8268, 0.8783], ["O", 0.6267, 0.8398, 0.7813], ["Al", 0.3777, 0.0962, 0.6531], ["Al", 0.1555, 0.3664, 0.9277], ["O", 0.9889, 0.17, 0.7655], ["Al", 0.7828, 0.6122, 0.101], ["O", 0.5045, 0.1393, 0.7695], ["O", 0.6386, 0.6078, 0.0864], ["O", 0.7561, 0.8947, 0.5478], ["N", 0.2687, 0.6709, 0.2383], ["O", 0.5299, 0.0376, 0.1863], ["O", 0.0056, 0.2237, 0.1081], ["O", 0.7261, 0.2205, 0.7007], ["O", 0.0232, 0.8876, 0.1776], ["O", 0.5795, 0.2685, 0.9875], ["Al", 0.9766, 0.2009, 0.453], ["Sn", 0.3708, 0.0033, 0.1364], ["Al", 0.7416, 0.4061, 0.2457], ["Sn", 0.0993, 0.7402, 0.2594], ["N", 0.106, 0.1398, 0.533], ["O", 0.0979, 0.5578, 0.6066], ["Al", 0.992, 0.1948, 0.9326], ["Sn", 0.6104, 0.2765, 0.807], ["O", 0.801, 0.3743, 0.1107], ["Al", 0.8552, 0.1435, 0.6962], ["O", 0.2047, 0.2122, 0.3226], ["Al", 0.422, 0.3824, 0.5897], ["O", 0.0641, 0.6511, 0.1088], ["O", 0.6556, 0.0028, 0.9731], ["O", 0.7376, 0.3735, 0.8886], ["Al", 0.084, 0.9663, 0.0601], ["Sn", 0.5214, 0.9779, 0.8584], ["O", 0.2046, 0.486, 0.8458], ["Al", 0.7343, 0.2759, 0.0152], ["O", 0.792, 0.5548, 0.2511], ["N", 0.3599, 0.8055, 0.9428], ["Sn", 0.8731, 0.1904, 0.2097], ["O", 0.0702, 0.8926, 0.5951], ["O", 0.5102, 0.3858, 0.7275], ["O", 0.8156, 0.3053, 0.3331], ["O", 0.3616, 0.2358, 0.5737], ["Sn", 0.971, 0.7176, 0.9666], ["O", 0.7193, 0.6595, 0.685], ["O", 0.9204, 0.7499, 0.3358], ["O", 0.5897, 0.3954, 0.2413], ["Al", 0.2956, 0.1608, 0.8893], ["O", 0.8233, 0.001, 0.1153], ["Sn", 0.2097, 0.2807, 0.4793], ["Al", 0.6656, 0.0334, 0.1381], ["O", 0.8657, 0.1734, 0.5476], ["O", 0.3768, 0.4261, 0.2425], ["O", 0.7134, 0.1813, 0.1467], ["Sn", 0.0964, 0.7348, 0.6501], ["O", 0.8358, 0.7568, 0.1034], ["O", 0.8886, 0.4806, 0.7276], ["O", 0.1555, 0.325, 0.6611], ["O", 0.5123, 0.6082, 0.8346], ["Sn", 0.6402, 0.9572, 0.4446]]}, "notes_on_the_results": {"known_limit": "Against 12 measured cases on GaN and SiC, ten of this method's conduction edges were within about 0.8 eV, as often high as low. MgO's was about 3 eV too low, and that of an oxide of Al and Ti 1.5 eV too high. So a change in the barrier for electrons between insulators was no better than predicting none. "}, "run_times": ["r²SCAN and HSE06 on the channel's crystal in our DFT code (8 atoms): 8 s on 16 vCPUs (Intel Xeon).", "melt, quench and vibrations of the glass with PET-MAD, 6 runs (117 atoms): 1,388 to 1,760 s each on 4 vCPUs (AMD EPYC, Intel Xeon).", "r²SCAN relaxation of the glass in our DFT code, 6 runs (117 atoms): 97 to 1,505 s each on 16 vCPUs (AMD EPYC, Intel Xeon).", "levels of the glass in our DFT code, once with HSE06 and twice with dielectric-dependent PBE0, 6 runs (117 atoms): 240 to 433 s each on 16 vCPUs (AMD EPYC).", "melt and quench of the insulator on the channel with PET-MAD, 10 runs (286 atoms): 706 to 1,508 s each on 16 vCPUs (AMD EPYC, Intel Xeon).", "r²SCAN relaxation of the stack in our DFT code, 10 runs (382 atoms): 201 to 907 s each on 16 vCPUs (AMD EPYC, Intel Xeon)."]}